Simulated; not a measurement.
{"step": "Mo((CH3)3CNH)(NH)* → Mo(NH)* + (CH3)3CNH*", "face": "β-Mo₂N(001)", "about": "Part of a network of reactions for the thermal atomic layer deposition of Mo2N on itself. The slab was cut from the crystal at rev-vdW-DF2's lattice (a = 4.244, c = 7.987 Å), and is 10.3 Å thick, with its lowest 67% of atoms held and Mo and N outermost. In rev-vdW-DF2 it had the lowest surface energy of 12 endings with the film's own formula, of 8 low-index faces that aren't polar, each in its smallest cell. In rev-vdW-DF2's tests of this slab with Cl, CO and an adatom, a finer k-mesh than the energies' moved an energy of adsorption by up to 0.03 eV (1.3%), a wider cell (where the site was the same) by 0.01 eV (0.4%), and more held layers by 0.01 eV (0.6%), where the percentages are of those energies' mean size. In rev-vdW-DF2 3.5% of the bulk crystal's phonon modes are imaginary, down to 125i cm⁻¹, so it may distort, though this slab didn't. By that functional's static energies this ending would take up more N wherever the film is stable, so a lone fragment here binds to a face that would probably be partly covered. Vibrations are taken on a rigid slab, so by the reduced mass the stretch of a bond to one of its N, other than H's, can be a quarter or more too low. The film is taken to be this form of the crystal, though it may grow in another, or be amorphous.", "method": "Plane-wave PAW DFT in our DFT code. rev-vdW-DF2 made the structures and vibrations, from starts that learned potentials proposed, and r²SCAN+rVV10, optB88-vdW and RPBE are single points on those structures. optB88-vdW is close kin to rev-vdW-DF2, so their agreement shows little, and RPBE has no dispersion, so it binds large fragments too weakly. A star marks what is adsorbed. Each fragment is alone in its cell on a clean face, where a film that grows is crowded and rough. Energies are electronic, with no zero-point energy unless they say so. The slab is Mo72N36, with its lowest 72 atoms held, in a cell of 1.08 nm² by 30 Å, with a dipole correction. Its k-mesh is 2×2 shifted for structures and 3×3 shifted for energies, which are extrapolated from a Gaussian smearing of 0.2 eV. Each energy had a search for lower electronic states. rev-vdW-DF2's also tested for a magnet, and the other methods have spin only where it found one. Wavenumbers are with the slab held still, so by the reduced mass the stretch of a bond to one of its atoms is too low, by up to about half where that atom is much the lighter. Reactants and products are each at their lowest found, and apart, from runs that aren't among those timed here. Atoms count as bonded within 1.22 times the sum of their covalent radii plus 0.1 Å, and hollows of different stacking aren't told apart.", "search": "The learned potential PET-MAD began 18 scans and 40 guesses with the bonds half made, and refined the lowest, which it also tried at 24 other places. Another learned potential climbed from 32 copies of the lowest tops. DFT tried 4 of the lowest paths, and a lower one may exist. Moves between sites and conformers are taken to be faster than the step. One calculator jumped between all these structures, which is the likely cause of any warning on its trajectory's energy.", "known_errors": ["Against 15 barriers of small molecules on Ru, Rh, Ir and NiAl, derived from measurements (three are those of functionals that match molecular beams, one of them RPBE), the mean absolute error was 0.41 eV (46% of the mean size) in rev-vdW-DF2, 0.50 (55%) in r²SCAN+rVV10, 0.35 (39%) in optB88-vdW and 0.16 (18%) in RPBE. On average rev-vdW-DF2 put the 7 from the gas 0.56 eV (77%) too low, the 5 splittings on the surface 0.29 eV (31%) too low and the 3 recombinations 0.28 eV (22%) too high. In rev-vdW-DF2, 29 differences between them of over 0.2 eV (0.87 on average) were 58% off, and 86% had the right sign. So rev-vdW-DF2 missed our pass mark (0.2 eV and 25%, with differences under 50% off and 85% right in sign). RPBE met it. Trends between faces are barely tested. No measured case had a halogen, a precursor or a large ligand, or was on Mo or a silicide.", "In all 26 whole reactions that were checked against tabulated enthalpies (of metal halides, carbonyls and RuO₄), all four methods put the way from the gaseous precursor to the film too far uphill, by a mean 1.6 to 1.9 eV a molecule (47% to 57% of the mean size). Their spread doesn't show this error, and how it's shared among the steps is unknown.", "A random 162 steps were searched again on PET-MAD alone, about three times as hard and from another seed. In rev-vdW-DF2 its top was over 0.1 eV lower (about 14% of a typical barrier) in 24, and that much higher in 11. Only 10 of the lower ones were converged saddles that lead to the products, and those were at most 0.5 eV lower.", "As a test of the program alone, VASP made r²SCAN+rVV10 single points on the same structures for 1099 steps of smaller fragments without spin. Its barriers differed from our DFT code's by a mean 0.004 eV (0.6% of their mean size), and by at most 0.03."], "outcome": "In DFT a rough band between a minimum of the reactants and one of the products showed no saddle above both, so the top is the highest minimum on it.", "top_above_the_reactants_eV": {"rev-vdW-DF2": 1.18, "r²SCAN+rVV10": 1.23, "optB88-vdW": 1.16, "RPBE": 1.31, "range": "0.15 eV, 12% of their mean size (0.07 eV without RPBE)"}, "reaction_energy_eV": {"rev-vdW-DF2": 1.02, "r²SCAN+rVV10": 1.11, "optB88-vdW": 1.03, "RPBE": 1.2, "range": "0.18 eV, 17% of their mean size (0.09 eV without RPBE)", "signs": "agree"}, "rates": {"about": "By transition-state theory, at kT/h over the highest in free energy of the top and the two sides, with no tunnelling, diffusion or count of equivalent paths. Where two fragments meet, a constant is per site, and is to be multiplied by both coverages. The adsorbate's atoms vibrate harmonically on a rigid slab, with imaginary modes and those under 50 cm⁻¹ raised to that, which understates the entropy of what is loosely bound.", "°C": [200, 300, 400], "forward": {"rev-vdW-DF2_zero_point_change_to_the_top_eV": -0.04, "rev-vdW-DF2_prefactor_over_the_top_at_300_°C_per_s": "5.2e+13", "log10_rate_constant_per_s": {"rev-vdW-DF2": [1.5, 3.7, 5.3], "r²SCAN+rVV10": [0.9, 3.2, 4.9], "optB88-vdW": [1.6, 3.8, 5.4], "RPBE": [0.1, 2.5, 4.2], "range": [1.5, 1.3, 1.2], "range_without_RPBE": [0.7, 0.6, 0.5]}}, "backward": {"rev-vdW-DF2_zero_point_change_to_the_top_eV": -0.02, "rev-vdW-DF2_prefactor_over_the_top_at_300_°C_per_s": "6.3e+13", "log10_rate_constant_per_s": {"rev-vdW-DF2": [12.2, 12.6, 12.8], "r²SCAN+rVV10": [12.6, 12.9, 13.1], "optB88-vdW": [12.4, 12.7, 13.0], "RPBE": [12.8, 13.0, 13.1], "range": [0.6, 0.4, 0.3], "range_without_RPBE": [0.4, 0.3, 0.3]}}}, "in_rev-vdW-DF2": {"apart": {"Mo((CH3)3CNH)(NH)*": "Mo to 4 Mo; N to 1 Mo (×2)", "Mo(NH)*": "Mo to 4 Mo; N to 1 Mo", "(CH3)3CNH*": "H to 1 Mo; N to 2 Mo"}, "along_the_path": {"before": {"eV_against_the_top_on_the_structures_mesh": -1.16, "parting_Mo1–N15_Å": 2.11, "bonded": "Mo to 4 Mo; N to 1 Mo (×2)"}, "top": {"eV_against_the_top_on_the_structures_mesh": 0.0, "parting_Mo1–N15_Å": 3.13, "bonded": "Mo to 4 Mo; N to 2 Mo; N to 1 Mo"}, "after": {"eV_against_the_top_on_the_structures_mesh": 0.0, "parting_Mo1–N15_Å": 3.13, "bonded": "Mo to 4 Mo; N to 2 Mo; N to 1 Mo"}}, "at_the_top": {"bonds_to_the_slab_Å": {"Mo1–Mo(s)": [2.56, 2.7, 2.77, 2.79], "N15–Mo(s)": [2.21, 2.37], "N17–Mo(s)": [2.04]}, "own_bonds_Å": {"C2–C6": 1.53, "C6–C7": 1.53, "C6–C11": 1.54, "C6–N15": 1.49, "Mo1–N17": 1.88}, "bader_charge_e": -0.82, "bader_charges_e": {"Mo1": 0.49, "C2": -0.04, "C6": 0.35, "C7": 0.01, "C11": -0.0, "N15": -1.11, "N17": -1.15}, "work_function_eV": {"clean": 4.15, "with_it": 3.29}, "d_band_centre_of_the_bonded_atoms_when_clean_eV": -0.31, "largest_move_of_a_slab_atom_Å": 0.28, "wavenumbers_cm-1": "43 47 81 98 107 130 158 188 211 214 242 290 311 347 354 361 438 459 496 532 612 706 733 757 880 888 924 928 978 1010 1153 1162 1199 1295 1325 1341 1362 1409 1415 1430 1436 1448 1479 2798 2838 2923 2927 2953 2989 2993 2996 3004 3263 3334", "structure_Å": "Mo1 0.00 0.00 1.50; C2 -3.85 -1.86 2.48; H3 -3.72 -0.85 2.04; H4 -4.46 -2.51 1.81; H5 -4.44 -1.74 3.40; C6 -2.49 -2.50 2.76; C7 -2.70 -3.89 3.38; H8 -1.73 -4.37 3.59; H9 -3.25 -4.54 2.69; H10 -3.27 -3.83 4.33; C11 -1.72 -1.60 3.74; H12 -2.25 -1.47 4.69; H13 -0.72 -2.01 3.95; H14 -1.62 -0.58 3.29; N15 -1.68 -2.64 1.52; H16 -0.72 -2.85 1.84; N17 1.20 1.41 1.81; H18 1.19 2.17 2.50; Mo(s) -1.56 -1.41 -0.31; Mo(s) 1.47 1.64 -0.21; Mo(s) -1.43 1.52 -0.21; Mo(s) 1.44 -1.24 -0.22; Mo(s) -1.62 -4.25 -0.21"}}, "doubts": ["Some of these results are doubtful; see the notes after them."], "notes_on_the_results": {"doubts": ["Mo(NH)* had the program's warning on its electronic state: density in vacuum."]}, "run_times": ["a search for a fragment's poses with the learned potential PET-MAD (126 atoms): 1,979 s on 16 vCPUs (Intel Xeon).", "a search for a step's saddles with the learned potential PET-MAD (126 atoms): 793 s on 16 vCPUs (Intel Xeon).", "rev-vdW-DF2 search for a saddle and its ends in our DFT code, with the learned potential PET-MAD choosing the steps, 2 runs (126 atoms): 464 to 6,053 s each on 16 vCPUs (AMD EPYC, Intel Xeon).", "rev-vdW-DF2 relaxation of a slab in our DFT code (108 atoms): 56 s on 16 vCPUs (AMD EPYC).", "rev-vdW-DF2 single point on a slab in our DFT code, with a search for lower electronic states, 3 runs (108 to 126 atoms): 44 to 733 s each on 16 vCPUs (AMD EPYC, Intel Xeon).", "r²SCAN+rVV10 single point on a slab in our DFT code, with a search for lower electronic states, 2 runs (108 to 126 atoms): 206 to 550 s each on 16 vCPUs (AMD EPYC, Intel Xeon).", "optB88-vdW single point on a slab in our DFT code, with a search for lower electronic states, 2 runs (108 to 126 atoms): 104 to 107 s each on 16 vCPUs (AMD EPYC, Intel Xeon).", "RPBE single point on a slab in our DFT code, with a search for lower electronic states, 2 runs (108 to 126 atoms): 61 to 111 s each on 16 vCPUs (AMD EPYC).", "searches for saddles and their ends with a learned potential, and not DFT (126 atoms): 42 s on one shared H100.", "rev-vdW-DF2 force constants of an adsorbate by finite differences in our DFT code, 3 runs (126 atoms): 1,677 to 2,895 s each on 16 vCPUs (Intel Xeon)."]}